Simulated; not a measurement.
{"formula": "Ba2Cu3CmO6", "space_group": "P4/mmm", "property": "relaxed structure and formation energy", "method": {"name": "r²SCAN", "program": "dft", "known_error": "On compounds of Pa to Cm in our tests, with or without rVV10, it missed over 50 measured formation enthalpies by 0.07 to 0.08 eV per atom and 147 volumes by 2.2% on average."}, "notes": ["DFT took every step of the relaxation. No distortion of lower symmetry was looked for, except any that an order of spins or orbitals brings, so the crystal may be unstable against one.", "The values with spin–orbit coupling rest on a further run, with no atom moved and the spins started along c. All the others leave it out. With Pa to Cm we haven't tested the coupling's effect on the formation energy against measurement, and it can differ much between functionals and between programs.", "The hull is built from a list of measured and predicted phases of these elements, in the same method. Most of those were relaxed by a learned potential and then loosely by DFT, which in a few left the potential's cell as it was.", "In our tests the cohesive energies of 22 transition metals missed by 0.4 eV per atom on average, and a compound carries its elements' errors in proportion.", "In our tests the cohesive energies of Th to Cm missed by up to 1 eV per atom.", "The density takes Cm's mass number as 247.", "A label such as Cu1 counts that element's sites, in the structure's order.", "Our list of phases has no other structure of this formula, so none was compared.", "Nearly all the compounds of Cm from which the hull is built are copies of like elements' compounds, so a missing competing phase is likelier than usual.", "r²SCAN binds monovalent Cu in oxides too weakly against divalent Cu and the metal, by about 0.1 eV for each Cu atom in our test against measurement. So it makes Cu₂O unstable against CuO and Cu, though the real one is stable.", "Curium has no stable isotope, so this crystal is radioactive.", "Without a U, r²SCAN can turn an insulating oxide or halide with moments into a metal.", "r²SCAN can give a metal moments that are too large, or that the real one lacks, and can choose the wrong order."], "caution": "Some of these results are doubtful; see the notes after them.", "values": {"formation_energy_eV_per_atom": -2.06, "energy_above_hull_meV_per_atom": 0, "cohesive_energy_eV_per_atom": 5.11, "band_gap_eV": 0.0, "states_at_fermi_level_per_eV_per_atom": 0.14, "unenhanced_sommerfeld_coefficient_mJ_per_K2_per_mol_of_atoms": 0.34, "density_g_per_cm3": 7.46, "volume_Å3_per_atom": 15.0, "magnetic_order": "antiferromagnetic", "kind_of_order_is_decided_in_this_method": true, "net_moment_μB_per_formula_unit": 0.0, "formation_energy_with_spin_orbit_eV_per_atom": -2.054, "band_gap_with_spin_orbit_eV": 0.0, "states_at_fermi_level_with_spin_orbit_per_eV_per_atom": 0.15, "dimensions_of_bonding": 3, "is_polar": false, "nearest_neighbours_Å": {"Cu–O": 1.79, "Cm–O": 2.46, "Ba–O": 2.79}, "neighbours": {"Ba": "8 O (4 at 2.79 and 4 at 2.91 Å)", "Cu1": "2 O at 1.79 Å (180° apart)", "Cu2": "5 O (4 at 1.95 and 1 at 2.50 Å)", "Cm": "8 O at 2.46 Å [CmO₈ cube]", "O1": "2 Cu at 1.79 and 2.50 Å (180° apart) and 4 Ba at 2.79 Å", "O2": "2 Cu at 1.95 Å (170° apart), 2 Cm at 2.46 Å and 2 Ba at 2.91 Å"}, "shortest_distances_of_other_pairs_Å": {"Cu–Cm": 3.22, "Cu–Cu": 3.37, "Ba–Cu": 3.39, "Ba–Cm": 3.68, "Ba–Ba": 3.88, "Cm–Cm": 3.88}, "lowest_mixture_of_other_formulas": [{"formula": "BaCuCm2O5", "space_group": "P4/mbm", "share_of_atoms": 0.3, "formation_energy_eV_per_atom": -2.795, "structure_is_by_analogy": true}, {"formula": "BaCu2O2", "space_group": "I4_1/amd", "share_of_atoms": 0.25, "formation_energy_eV_per_atom": -1.495, "structure_is_from": "the Materials Project"}, {"formula": "Ba2Cu4CmO8", "space_group": "Cmmm", "share_of_atoms": 0.25, "formation_energy_eV_per_atom": -1.843, "structure_is_by_analogy": true}, {"formula": "BaCuO2", "space_group": "Cmcm", "share_of_atoms": 0.2, "formation_energy_eV_per_atom": -1.864, "structure_is_from": "the Materials Project"}], "energy_above_that_mixture_meV_per_atom": -14}, "structure": {"cell": {"a": 3.878, "c": 11.966}, "sites": [["Ba", "2g", 0, 0, 0.1921], ["Cu", "1c", 0.5, 0.5, 0], ["Cu", "2h", 0.5, 0.5, 0.359], ["Cm", "1b", 0, 0, 0.5], ["O", "2h", 0.5, 0.5, 0.1499], ["O", "4i", 0, 0.5, 0.3731]], "relaxed_in": "r²SCAN", "before_relaxation": {"source": "a calculated one, made by putting other elements into a structure from the Materials Project or the Crystallography Open Database, with its cell estimated from like compounds, by learned potentials and a fit to DFT's volumes", "space_group": "P4/mmm", "cell": {"a": 3.856, "c": 12.027}, "sites": [["Ba", "2g", 0, 0, 0.1951], ["Cu", "1c", 0.5, 0.5, 0], ["Cu", "2h", 0.5, 0.5, 0.3625], ["Cm", "1b", 0, 0, 0.5], ["O", "2h", 0.5, 0.5, 0.1487], ["O", "4i", 0, 0.5, 0.3754]]}}, "notes_on_the_results": {"notes": ["The states at the Fermi level are averaged over about 0.1 eV. Its bands overlap so little that this average may be what gives it most of them, so they and the Sommerfeld coefficient are only rough.", "Through its 8 O, Ba shares faces with 4 Ba, 4 Cu and 1 Cm, and corners with 4 Ba, 4 Cu and 4 Cm. Through its 2 O, Cu1 shares corners with 8 Ba and 2 Cu (Cu–O–Cu 180°). Through its 5 O, Cu2 shares faces with 4 Ba, edges with 4 Cm, and corners with 5 Cu (Cu–O–Cu 170 to 180°). Through its 8 O, Cm shares faces with 2 Ba, edges with 8 Cu and 4 Cm, and corners with 8 Ba.", "The formation energy is relative to bcc Ba, fcc Cu, antiferromagnetic distorted double hcp Cm and O₂ molecules.", "The relaxed crystal is itself among the listed phases, one built by analogy with a form of Ba₂SmCu₃O₆.", "Any gap is under 0.05 eV, as the valence and conduction bands touch or nearly do. They are at most 0.03 eV apart.", "With spin–orbit coupling any gap is at most 0.03 eV."]}, "run_times": {"relaxation_and_ground_state": ["r²SCAN single point, 14 runs (spin-polarised): from 25 s to 80 s (both of those: 24 atoms, 72 k-points, light settings) on 4 vCPUs, summing to 9.8 min.", "r²SCAN single point, 6 runs (spin-polarised): from 24 s (24 atoms, 72 k-points, light settings) to 65 s (24 atoms, 294 k-points) on 16 vCPUs (Intel Xeon), summing to 3.8 min.", "r²SCAN relaxation (12 atoms, 196 k-points, spin-polarised, 8 steps): 1.7 min on 16 vCPUs (Intel Xeon).", "r²SCAN single point with band energies, 3 runs (24 atoms, 294 k-points, spin-polarised): from 89 s (bands at 12 k-points) to 5.0 min (bands at 215 k-points) on 16 vCPUs (Intel Xeon), summing to 9.5 min.", "r²SCAN single point with density of states (24 atoms, 64 k-points, 512-point k-mesh for the density of states, spin-polarised): 74 s on 16 vCPUs (Intel Xeon).", "r²SCAN+SOC single point with density of states (24 atoms, 64 k-points, 512-point k-mesh for the density of states): 12 min on 16 vCPUs (Intel Xeon).", "r²SCAN+SOC single point with band energies (24 atoms, 64 k-points, bands at 11 k-points): 6.5 min on 16 vCPUs (Intel Xeon).", "Together these used 9.8 vCPU-hours."]}}